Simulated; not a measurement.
{"formula": "NaAlSn2F8", "space_group": "P-1", "property": "spin–orbit splittings at the band edges", "method": {"name": "r²SCAN with spin–orbit coupling", "program": "dft", "known_error": "In our tests on 11 semiconductors with no atom heavier than tellurium, r²SCAN's split-off energies were typically 5% under the measured ones (in Carrier and Wei, arXiv:cond-mat/0403409), while its gaps are usually too narrow, and its spin splittings have had only one test against measurement (Sakano et al., arXiv:1205.3005)."}, "notes": ["The bands, and so the gap, were made self-consistent with spin–orbit coupling, with no atom moved.", "The crystal has an inversion, which with time reversal keeps every level twofold, so no band's spins are split.", "Coordinates of k are in the reciprocal axes of the conventional cell.", "The remaining notes are on the crystal's structure and ground state.", "The gap of a halide in r²SCAN is typically 25 to 35% too narrow, by our tests."], "caution": "The crystal's structure or ground state is in some doubt; see the notes after the results.", "structure": {"cell": {"a": 5.38, "b": 5.315, "c": 7.484, "alpha": 111.18, "beta": 113.98, "gamma": 79.19}, "sites": [["Na", "1a", 0, 0, 0], ["Al", "1b", 0, 0, 0.5], ["Sn", "2i", 0.5576, 0.526, 0.7833], ["F", "2i", 0.3132, 0.1976, 0.6238], ["F", "2i", 0.2049, 0.7156, 0.5733], ["F", "2i", 0.0584, -0.1235, 0.2646], ["F", "2i", 0.3144, 0.6808, 0.9682]], "relaxed_in": "r²SCAN", "starting_structure": "a calculated one from the Alexandria database"}, "values": {"r²SCAN_gap_without_the_coupling_eV": 4.63, "r²SCAN_gap_with_the_coupling_eV": 4.61, "valence_top_at": "near k = (0.25, 0.5, −0.17)", "conduction_bottom_at": "zone-boundary point k = (0, 0.5, 0)", "valence_spin_splitting_meV": 0, "valence_spin_splitting_coefficient_α_eV_Å": 0, "conduction_spin_splitting_meV": 0, "conduction_spin_splitting_coefficient_α_eV_Å": 0}, "ground_state": {"method": "r²SCAN", "program": "dft", "energy_above_hull_meV_per_atom": 52, "magnetic_order": "none"}, "notes_on_the_results": {"notes": ["Without the coupling, neither edge is a threefold level that lies clear of the other bands, so no split-off energy is given.", "The remaining notes are on the crystal's structure and ground state.", "The crystal's relaxation moved far from the starting structure."]}, "run_times": {"this_property": ["r²SCAN+SOC single point with band energies (12 atoms, 60 k-points, with a search for the band edges over many further k-points): 15 s on 16 vCPUs (Intel Xeon)."]}}